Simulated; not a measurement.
{"formula": "Rb2Sc2PaS6", "space_group": "C2/m", "property": "Bader charges", "method": {"name": "r²SCAN+rVV10, with Bader's analysis of the density", "program": "our DFT code", "known_error": "In our tests on over 100 crystals, our DFT code's and VASP's mean charges of an element differed by 0.01 e in the median, and by about 0.3 e at most, in perchlorates, where our DFT code's match a calculation with all the electrons."}, "notes": ["A Bader charge is not an oxidation state: in a salt it's usually smaller, and in an alloy it also counts how the atoms share the space.", "Our own script averages the atoms' charges, and gives any maximum of the density on a bond between two like atoms of a non-metal or metalloid to those atoms.", "The values leave out spin–orbit coupling.", "The remaining notes are on the crystal's structure and ground state.", "Few compounds of Pa have been made, so a missing competing phase is likelier than usual.", "A partly filled 5f shell has several states in r²SCAN, and a calculation can end in one that is up to 0.1 eV per atom above the lowest, with another gap and another ranking of the magnetic orders.", "r²SCAN puts the filled 5f levels of protactinium too high and the empty ones too low, so the real gap may be much wider than r²SCAN's.", "The ground state's two gaps alone don't show whether spin–orbit coupling has inverted the bands.", "With spin–orbit coupling a gap in r²SCAN+rVV10 is usually too narrow, unless the bands are inverted, so it needn't be nearer the real one than the gap without.", "r²SCAN+rVV10 can choose the wrong magnetic order, or give one to a crystal that really has none."], "caution": "The crystal's structure or ground state is in some doubt; see the notes after the results.", "structure": {"cell": {"a": 6.672, "b": 11.631, "c": 8.059, "beta": 105.94}, "sites": [["Rb", "4g", 0, 0.1656, 0], ["Sc", "4h", 0, 0.3334, 0.5], ["Pa", "2c", 0, 0, 0.5], ["S", "4i", 0.2853, 0, 0.315], ["S", "8j", 0.2329, 0.1729, 0.6841]], "relaxed_in": "r²SCAN+rVV10", "starting_structure": "a calculated one from the Alexandria database"}, "values": {"mean_charges_e": {"Rb": 0.82, "Sc": 1.88, "Pa": 2.24, "S": -1.28}, "mean_basin_volumes_Å3": {"Rb": 28.0, "Sc": 10.3, "Pa": 19.9, "S": 32.1}}, "ground_state": {"method": "r²SCAN+rVV10", "program": "our DFT code", "energy_above_hull_meV_per_atom": 10, "magnetic_order": "ferromagnetic", "kind_of_order_is_decided_in_this_method": false}, "notes_on_the_results": {"notes": ["The basins leave out 4% of the cell, where the density is under 0.001 electrons per bohr³.", "The remaining notes are on the crystal's structure and ground state.", "The ground state's moments on protactinium are the spins alone, without the orbital moments that spin–orbit coupling brings. The real moments on protactinium, and their order, may be quite different, or they may vanish.", "The magnetic order is undecided, since the lowest states are too close to rank with confidence."]}, "run_times": {"this_property": ["Our DFT code, r²SCAN+rVV10 single point with Bader charges (11 atoms, 160 k-points, spin-polarised): 66 s on 16 vCPUs (Intel Xeon)."]}}